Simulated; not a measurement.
{"formula": "Ni2(TeO3)Cl2", "space_group": "P2_1/m", "property": "orbital make-up of the electronic states", "method": {"name": "r²SCAN+U+rVV10 (U = 2.4 eV on Ni), with Löwdin's projections of the states", "program": "our DFT code", "known_error": "In our tests on eleven compounds of Cr to Ni, VASP's U, which acts on other orbitals than our DFT code's, gave the d states 1 to 9 points more of the valence edge, in one made the lowest empty state another band's, and moved the d states' centre up by up to 0.4 eV and the anion's p down by up to 0.6 in the five where those were compared, while another choice of orbitals often changes a share by 10 to 60% of itself."}, "notes": ["Our DFT code projects the states on free atoms' orbitals, made orthogonal by Löwdin's method, and our own script averages over energy, so counts and shares are approximate.", "A shell's centre is the mean energy of the middle 80% of its filled states, over all its element's atoms, and its marks are the means around their 10% and 90% points. Its count includes its share of the bonds, so a formally empty shell has one too.", "What a shell has below the lowest energy that is counted, as in the 2s bands of N, O and F, is left out, so its count can be short.", "Energies are from the valence-band top, and states are counted down to −12 eV, or −17 for Te 5s. A shell may have gaps between its marks, so its centre is a mean and needn't be a level. Weight in a distant band can pull a mark far out, and the centre too.", "The U lowers the filled states of the shell that it acts on and raises the empty ones, so these figures depend on its size.", "The shares of the highest filled and the lowest empty state are means over any states that are degenerate with them. Those within 0.3 eV can differ, since a flatter band nearby can outweigh that state.", "The rest of the states lies in shells that aren't named, such as most elements' outer s, or in no orbital, as between the atoms. Most metals' empty p shells aren't projected on, so their neighbours' counts and shares take in part of that weight.", "These states are calculated without spin–orbit coupling, which would split Te 5p.", "The remaining notes are on the crystal's structure and ground state.", "In our tests on oxides of divalent Mn or Ni, the gap in r²SCAN with a U was mostly too narrow, by up to 1.8 eV.", "r²SCAN+U+rVV10 can choose the wrong magnetic order, or give one to a crystal that really has none."], "structure": {"cell": {"a": 5.025, "b": 6.65, "c": 8.026, "beta": 106.1}, "sites": [["Ni", "2a", 0, 0, 0], ["Ni", "2e", 0.2693, 0.25, 0.8014], ["Te", "2e", 0.6072, 0.25, 0.2583], ["Cl", "2e", 0.1646, 0.25, 0.5013], ["Cl", "2e", 0.7466, 0.25, 0.7937], ["O", "2e", 0.2611, 0.25, 0.0696], ["O", "4f", 0.2381, 0.541, 0.8387]], "relaxed_in": "r²SCAN+U+rVV10 (U = 2.4 eV on Ni)", "starting_structure": "a calculated one from the Open Quantum Materials Database"}, "values": {"filled_shells": {"Ni 3d": {"electrons_per_atom": 8.2, "centre_eV": -3.23, "lower_mark_eV": -5.6, "upper_mark_eV": -1.4}, "Te 5s": {"electrons_per_atom": 1.4, "centre_eV": -8.45, "lower_mark_eV": -10.5, "upper_mark_eV": -1.5}, "Te 5p": {"electrons_per_atom": 1.9, "centre_eV": -4.55, "lower_mark_eV": -6.6, "upper_mark_eV": -1.4}, "Cl 3p": {"electrons_per_atom": 5.6, "centre_eV": -2.38, "lower_mark_eV": -5.0, "upper_mark_eV": -0.6}, "O 2p": {"electrons_per_atom": 5.1, "centre_eV": -3.32, "lower_mark_eV": -6.8, "upper_mark_eV": -0.9}}, "shares_within_0.3_eV_of_the_valence_band_top_percent": {"O 2p": 36, "Cl 3p": 35, "Ni 3d": 14, "Te 5s": 6, "Te 5p": 6, "the rest": 2}, "shares_within_0.3_eV_of_the_conduction_band_bottom_percent": {"Ni 3d": 80, "Cl 3p": 8, "Te 5p": 4, "O 2p": 2, "the rest": 6}, "shares_of_the_highest_filled_state_percent": {"Cl 3p": 40, "O 2p": 31, "Ni 3d": 9, "Te 5s": 9, "Te 5p": 7, "the rest": 2}, "shares_of_the_lowest_empty_state_percent": {"Ni 3d": 79, "Cl 3p": 6, "Te 5p": 5, "O 2p": 1, "the rest": 9}}, "ground_state": {"method": "r²SCAN+U+rVV10", "program": "our DFT code", "energy_above_hull_meV_per_atom": 18, "magnetic_order": "antiferromagnetic"}, "run_times": {"this_property": ["Our DFT code, r²SCAN+U+rVV10 single point with density of states (32 atoms, 48 k-points, 432-point k-mesh for the density of states, spin-polarised): 6.2 min on 16 vCPUs (Intel Xeon)."]}}